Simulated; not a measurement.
{"material": "amorphous Hf₈₄Al₁₆ oxide", "family": "amorphous high-κ oxides", "design": {"base": "Hf", "second": "Al", "second_percent": 16, "third": null, "third_percent": 0, "fourth": null, "fourth_percent": 0, "nitrogen": 0}, "nominal_atomic_percent": {"Al": 5.48, "Hf": 28.77, "O": 65.75}, "method": "One cell of this glass, which learned potentials quenched from the melt and DFT then relaxed. One cell's values scatter about the glass's. Springs kept the hot anions from pairing. So fast a quench leaves more disorder than a real glass has, and the composition may really crystallise or unmix. VASP then calculated the cells in r²SCAN+rVV10 at one k-point, without spin. A cell counts as relaxed if no force is over 0.15 eV/Å. A learned potential proposes how the ions follow a strain or a field, and directions in which it slides are pinned. That can leave one cell's modulus a fifth too high. The moduli are Voigt's averages, an upper bound. Neighbours are counted within 1.32 times the cation's usual distance to its three nearest anions, and their means are over the cations. The mean bond length averages each kind of bond's median. The formation energy is from the elements' crystals and molecules, whose runs had their own cutoff and k-meshes, with no correction. The electrons' responses are plain r²SCAN's. The spectrum is of independent electrons on a finer mesh, with the empty bands raised by HSE06's shift. Tauc's line is fitted where α is 30,000 to 200,000 per cm, and no gap is given where it ends well below the cells' lowest transitions. The index is at 633 nm, from ε∞ in a finite field, with that spectrum's dispersion.", "check_against_measurements": {"summary": "Against measurements on dense films and bulk glasses of oxides and oxynitrides, this method's mean error, and its root-mean-square error in a change, were: density 1% low and 5% (45 cases); Young's modulus 18% low and 21% (29 cases); index 1% high and 3% (34 cases); dielectric constant κ 3% low and 37% (76 cases); Tauc gap 13% low and 23% (31 cases, and 1 with no value). Over amorphous materials of all sorts, they were 1% high and 2% for 50 bond lengths, and 1% high and 13% for 53 coordination numbers. No formation energy or thermal conductivity was compared.", "properties": {"density": {"bar": "met", "least_change_taken_as_resolved": "12%"}, "Young's modulus": {"bar": "missed, with an error in a change of 21% (23% among films), against a bar of 11% and 64% for predicting no change", "least_change_taken_as_resolved": "26%"}, "refractive index": {"bar": "missed, with an error in a change of 4.1% among films, against a bar of 3.5% and 19% for predicting no change", "least_change_taken_as_resolved": "7%"}, "dielectric constant κ": {"bar": "missed, with an error in a change of 37% (45% among films), against a bar of 15% and 90% for predicting no change", "least_change_taken_as_resolved": "57%"}, "Tauc gap": {"bar": "missed, with an error in a change of 23%, against a bar of 9% and 39% for predicting no change", "least_change_taken_as_resolved": "26%"}, "mean bond length": {"bar": "missed, with an error in a change of 2.7% among films, against a bar of 2% and 22% for predicting no change", "least_change_taken_as_resolved": "4%"}, "mean coordination number": {"bar": "missed, with an error in a change of 13% (15% among films), against a bar of 10% and 69% for predicting no change", "least_change_taken_as_resolved": "17%"}}}, "atoms_in_the_cell": {"Al": 6, "Hf": 29, "O": 67}, "density_g_per_cm3": 8.923, "youngs_modulus_gpa": 178.207, "mean_coordination": 6.257, "mean_bond_length_angstrom": 2.072, "formation_energy_ev_per_atom": -3.675, "bulk_modulus_gpa": 162.432, "shear_modulus_gpa": 67.649, "failures": [], "structure_from_the_learned_potential": {"cubic_cell_side_angstrom": 10.629, "positions_angstrom": {"Al": [[0.674, 1.919, 1.245], [2.129, 2.451, 9.169], [2.375, 9.979, 8.03], [4.79, 5.57, 0.235], [3.971, 7.702, 6.745], [1.289, 4.157, 6.42]], "Hf": [[6.086, 10.586, 5.799], [2.472, 9.689, 1.747], [2.577, 7.27, 10.128], [8.137, 8.782, 7.622], [9.356, 5.634, 5.552], [5.786, 10.247, 2.312], [2.452, 4.492, 1.601], [7.552, 7.369, 0.211], [10.479, 7.381, 1.962], [0.192, 1.01, 6.682], [6.731, 7.592, 4.903], [9.705, 4.822, 0.16], [10.407, 9.59, 10.103], [3.697, 4.826, 8.128], [8.21, 1.736, 1.082], [3.157, 0.91, 4.942], [1.009, 8.848, 4.827], [4.406, 4.334, 4.912], [5.178, 9.172, 9.542], [7.32, 5.046, 2.677], [5.418, 1.947, 8.142], [8.697, 10.249, 3.854], [7.594, 2.88, 5.252], [3.53, 7.104, 3.4], [6.834, 5.62, 8.014], [8.388, 1.295, 8.506], [10.616, 2.949, 3.994], [0.429, 6.921, 7.999], [4.452, 2.042, 0.512]], "O": [[1.093, 8.307, 0.674], [0.89, 0.188, 0.824], [3.107, 5.065, 3.456], [5.17, 3.652, 6.894], [5.526, 4.88, 9.319], [7.895, 4.483, 6.564], [1.833, 3.721, 8.062], [6.908, 8.966, 3.504], [8.845, 4.047, 4.0], [9.207, 8.516, 0.715], [3.328, 9.212, 10.562], [3.835, 9.028, 7.944], [9.452, 2.053, 5.414], [4.802, 0.607, 9.648], [8.143, 6.41, 4.031], [0.453, 4.717, 4.865], [3.023, 5.174, 10.12], [10.546, 7.5, 6.001], [6.311, 9.037, 0.611], [10.153, 2.865, 0.213], [6.162, 1.551, 1.447], [0.434, 6.06, 9.821], [7.863, 6.979, 6.612], [1.652, 0.897, 8.502], [6.242, 6.129, 1.257], [1.623, 7.889, 3.073], [7.906, 0.001, 2.063], [2.912, 4.84, 6.159], [1.373, 2.367, 5.614], [7.896, 9.442, 5.696], [2.883, 7.798, 5.311], [4.826, 0.056, 4.221], [5.408, 8.644, 6.008], [6.739, 10.197, 8.137], [6.827, 7.713, 8.91], [9.583, 10.31, 7.844], [7.194, 1.029, 4.388], [9.793, 1.64, 2.53], [0.545, 5.382, 1.664], [1.27, 8.809, 8.792], [5.299, 6.353, 4.209], [1.889, 10.239, 6.322], [4.434, 0.861, 6.683], [9.901, 8.603, 3.449], [3.816, 2.609, 4.328], [8.19, 5.621, 9.612], [3.82, 0.589, 1.694], [8.987, 0.474, 10.266], [9.912, 2.303, 7.938], [8.807, 6.205, 1.495], [10.53, 5.172, 7.196], [4.468, 3.97, 1.205], [3.904, 2.844, 9.129], [6.29, 3.889, 4.03], [2.192, 2.55, 0.309], [8.042, 3.77, 1.363], [4.587, 7.19, 9.944], [10.339, 10.418, 5.106], [6.983, 2.289, 9.514], [2.021, 10.427, 3.673], [1.423, 2.905, 2.579], [5.026, 6.283, 7.115], [7.071, 1.663, 6.848], [9.505, 8.004, 8.85], [2.524, 6.69, 8.024], [3.227, 6.495, 1.418], [4.221, 8.772, 2.532]]}}, "structure_relaxed_by_dft": {"cubic_cell_side_angstrom": 10.605, "positions_angstrom": {"Al": [[0.67, 1.917, 1.25], [2.11, 2.454, 9.158], [2.375, 9.96, 8.027], [4.783, 5.551, 0.231], [3.962, 7.683, 6.732], [1.29, 4.158, 6.399]], "Hf": [[6.07, 10.553, 5.787], [2.475, 9.668, 1.747], [2.556, 7.256, 10.119], [8.114, 8.757, 7.59], [9.33, 5.613, 5.536], [5.768, 10.232, 2.319], [2.444, 4.473, 1.601], [7.534, 7.359, 0.203], [10.441, 7.353, 1.972], [0.198, 1.005, 6.665], [6.731, 7.576, 4.879], [9.683, 4.807, 0.155], [10.394, 9.565, 10.111], [3.682, 4.82, 8.118], [8.175, 1.723, 1.045], [3.144, 0.902, 4.946], [1.002, 8.828, 4.813], [4.404, 4.335, 4.903], [5.168, 9.146, 9.52], [7.308, 5.028, 2.658], [5.401, 1.943, 8.122], [8.691, 10.246, 3.834], [7.576, 2.865, 5.224], [3.511, 7.08, 3.395], [6.813, 5.6, 7.991], [8.369, 1.281, 8.467], [10.594, 2.937, 3.983], [0.422, 6.918, 7.985], [4.451, 2.037, 0.509]], "O": [[1.087, 8.296, 0.696], [0.895, 0.194, 0.832], [3.108, 5.045, 3.45], [5.159, 3.648, 6.883], [5.518, 4.851, 9.302], [7.87, 4.463, 6.538], [1.834, 3.716, 8.036], [6.887, 8.957, 3.492], [8.825, 4.036, 3.973], [9.185, 8.49, 0.731], [3.319, 9.195, 10.531], [3.825, 9.004, 7.929], [9.421, 2.035, 5.391], [4.782, 0.603, 9.63], [8.141, 6.4, 4.008], [0.454, 4.713, 4.85], [3.012, 5.158, 10.099], [10.506, 7.506, 6.009], [6.295, 9.019, 0.608], [10.149, 2.855, 0.189], [6.149, 1.551, 1.456], [0.435, 6.077, 9.823], [7.847, 6.953, 6.592], [1.648, 0.9, 8.485], [6.227, 6.116, 1.244], [1.606, 7.844, 3.08], [7.898, 10.604, 2.038], [2.906, 4.849, 6.143], [1.378, 2.365, 5.596], [7.887, 9.422, 5.664], [2.881, 7.793, 5.301], [4.796, 0.026, 4.226], [5.42, 8.608, 6.019], [6.72, 10.182, 8.108], [6.798, 7.701, 8.883], [9.541, 10.298, 7.76], [7.152, 1.024, 4.356], [9.77, 1.646, 2.507], [0.529, 5.349, 1.671], [1.262, 8.797, 8.787], [5.288, 6.341, 4.206], [1.877, 10.207, 6.318], [4.416, 0.854, 6.678], [9.87, 8.584, 3.454], [3.833, 2.594, 4.344], [8.179, 5.615, 9.571], [3.816, 0.589, 1.694], [8.982, 0.456, 10.223], [9.887, 2.308, 7.91], [8.774, 6.184, 1.485], [10.503, 5.167, 7.182], [4.47, 3.968, 1.209], [3.889, 2.837, 9.109], [6.277, 3.884, 4.01], [2.191, 2.553, 0.318], [8.035, 3.756, 1.342], [4.573, 7.163, 9.924], [10.339, 10.421, 5.063], [6.971, 2.256, 9.521], [2.021, 10.393, 3.665], [1.44, 2.88, 2.588], [5.011, 6.265, 7.104], [7.048, 1.663, 6.827], [9.471, 8.006, 8.844], [2.507, 6.686, 8.007], [3.197, 6.481, 1.419], [4.213, 8.743, 2.522]]}}, "run_times": ["melt and quench on the learned potential PET-MAD-S 1.6, 6 runs (97 to 102 atoms): 5,313 to 7,528 s each on 4 vCPUs (AMD EPYC).", "r²SCAN+rVV10 relaxation in VASP, 6 runs (97 to 102 atoms): 272 to 579 s each on 16 vCPUs (AMD EPYC, Intel Xeon).", "r²SCAN response to a field in VASP, 4 runs (97 to 102 atoms): 830 to 1,444 s each on 16 vCPUs (AMD EPYC, Intel Xeon).", "r²SCAN+rVV10 force constants in VASP, 4 runs (97 to 102 atoms): 599 to 1,129 s each on 16 vCPUs (AMD EPYC, Intel Xeon).", "r²SCAN+rVV10 elastic constants in VASP, 6 runs (97 to 102 atoms): 752 to 1,964 s each on 16 vCPUs (AMD EPYC, Intel Xeon).", "HSE06 levels in VASP, 4 runs (97 to 102 atoms): 169 to 266 s each on 16 vCPUs (AMD EPYC, Intel Xeon).", "r²SCAN optical spectrum in VASP, 4 runs (97 to 102 atoms): 499 to 697 s each on 16 vCPUs (Intel Xeon)."]}